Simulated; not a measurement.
{"formula": "Nb3V3Sb2", "space_group": "Pmm2", "property": "Mössbauer parameters", "of": {"nucleus": "121Sb"}, "method": {"name": "r²SCAN", "program": "dft", "known_error": "In our tests its isomer shifts missed 16 measured ones by 0.5 mm/s on average, and its quadrupole couplings missed 83 measured ones of various elements, three of them Sb's, by 10% in the median."}, "notes": ["The parameters are for atoms at rest. Velocities are for the γ ray of 37.13 keV. The coupling is eQVzz, for the ground level's tabulated quadrupole moment Q of −543 mb (Stone, IAEA, INDC(NDS)-0833, 2021). A site's number counts its element's sites in the structure's order.", "The isomer shift is against InSb, from the density at the nucleus by a straight line that is fitted to the measured shifts of 16 sites. In our tests that line put InSb itself at +0.47 mm/s, and not at zero. How well it ranks similar crystals hasn't been tested.", "Spin–orbit coupling is left out, which can move the gradients at and beside Sb. In our tests it moved some heavy elements' by next to nothing, and Bi's in Bi₂Se₃ by over half.", "Where the asymmetry is near 1, the signs and Vzz's axis say little."], "values": {"sites": {"Sb1": {"isomer_shift_mm_per_s": 3.36, "quadrupole_coupling_mm_per_s": 1.94, "Vzz_1e21_V_per_m2": -4.42, "asymmetry": 0.84, "Vzz_axis": "along a"}, "Sb2": {"isomer_shift_mm_per_s": 3.38, "quadrupole_coupling_mm_per_s": 2.18, "Vzz_1e21_V_per_m2": -4.97, "asymmetry": 0.94, "Vzz_axis": "along c"}}, "mean_isomer_shift_mm_per_s": 3.37}, "structure": {"cell": {"a": 5.09, "b": 5.163, "c": 5.097}, "sites": [["Nb", "1a", 0, 0, 0], ["Nb", "2h", 0.5, 0.2504, 0.2468], ["V", "1a", 0, 0, 0.4985], ["V", "2f", 0.2536, 0.5, 0.7567], ["Sb", "1b", 0, 0.5, 0.2635], ["Sb", "1c", 0.5, 0, 0.7424]], "relaxed_in": "r²SCAN", "starting_structure": "a calculated one from the Open Quantum Materials Database"}, "ground_state": {"method": "r²SCAN", "program": "dft", "energy_above_hull_meV_per_atom": 68, "magnetic_order": "none"}, "notes_on_the_results": {"notes": ["By Löwdin's projections, Sb1's valence shell holds 1.39 s and 3.63 p electrons, of which the p orbital along the axis of Vzz holds 1.21 electrons, and the two across it 1.21 each on average; Sb2's valence shell holds 1.38 s and 3.63 p electrons, of which the p orbital along the axis of Vzz holds 1.20 electrons, and the two across it 1.21 each on average. These counts move charge from anions to cations, so they compare only between sites with like neighbours, and to about 0.03 electron. In our tests an imbalance of under 0.2 electron followed the gradient poorly. In a few test crystals an s electron was worth about −19 mm/s of shift, and a p electron +1."]}, "run_times": {"this_property": ["r²SCAN single point with electric field gradients, 2 runs (8 atoms): 14 s (1,400 k-points) and 40 s (2,816 k-points) on 16 vCPUs.", "r²SCAN single point (8 atoms, 640 k-points): 49 s on 4 vCPUs (Intel Xeon).", "Together these used 18 vCPU-minutes."]}}